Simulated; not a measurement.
{"material": "amorphous Dy₁O₀.₉₁N₀.₃₉ on GaN", "family": "amorphous insulators on GaN and silicon carbide", "design": {"channel": "GaN", "host": "Dy", "guest": null, "share": 0.3, "nitrogen": 0.3}, "what": "one periodic stack of amorphous Dy₁O₀.₉₁N₀.₃₉ and GaN(0001), with two interfaces", "formula": "Dy46Ga120H18N140O48", "method": "Quenched from the melt with the learned potential PET-MAD, and partly relaxed in r²SCAN (our DFT code) with the channel's inner planes held. The barriers use this stack's line-up, HSE06 edges for the channel, and dielectric-dependent PBE0 edges for the vibrating glass. The channel is two mirrored halves, whose backs are capped with hydrogen and face each other across a gap.", "check_against_measurements": {"summary": "Barriers for holes were compared with 18 photoemission values from three groups, mostly of simple oxides on GaN. A change of insulator within one group's values was 0.63 eV off, against 1.03 eV for predicting no change, but among the metal oxides alone it was hardly better than predicting no change. Barriers for electrons failed the same check (1.6 eV off, no better than no change), and oxynitrides, the interface's own dipole and the other properties are unchecked.", "properties": {"barrier for holes": {"bar": "missed, with an error in a change of 0.63 eV, where 0.5 was allowed and predicting no change gives 1.03", "least_change_taken_as_resolved": "0.65 eV"}}, "failed": {"barrier for electrons": "an error in a change of 1.63 eV, against a bar of 0.50 and 1.60 for predicting no change"}}, "known_limit": "Against 12 measured cases on GaN and SiC, ten of this method's conduction edges were within about 0.8 eV, as often high as low. MgO's was about 3 eV too low, and that of an oxide of Al and Ti 1.5 eV too high. So a change in the barrier for electrons between insulators was no better than predicting none. Where our DFT code holds a lanthanide's 4f shell in the core, it uses pslibrary's PAW files with an added f projector. That projector was set by agreement with VASP, so a repeat in VASP isn't wholly independent.", "caveats": ["The learned potential treated Dy as Y. DFT has Dy with its 4f shell in the core, so the edges leave out any 4f levels.", "By our own rule, a cell is partly crystallised if its cations' strongest Bragg peak is over half a perfect crystal's. Glassy ones have 0.15 to 0.4 of it, and some lie between.", "The hybrid's gaps of these glasses can miss those of real films by about 2 eV either way. Silica's is 9.9 eV against a measured 8.9 (Afanas'ev and Stesmans, 2000), and MgO's barriers on GaN are 2.3 eV for holes and 0.1 for electrons, against a measured 1.2 and 2.8 (Supardan and colleagues, 2019)."], "quench_ps": 13.8, "partly_crystallised": false, "strongest_bragg_peak_of_the_cations": 0.317, "barriers_ev": {"electrons": 0.557, "holes": -0.486}, "r2scan_gap_at_one_k_point_ev": 1.393, "largest_force_left_ev_angstrom": 0.04, "structure_from_learned_potential": {"lattice_angstrom": [[9.567, 5.524, 0.0], [-9.567, 5.524, 0.0], [0.0, 0.0, 48.237]], "sites_fractional": [["Ga", 0.9996, 0.499, 0.5731], ["Ga", 0.1584, 0.8205, 0.5826], ["Ga", 0.0109, 0.0069, 0.5813], ["Ga", 0.1622, 0.3426, 0.5822], ["Ga", 0.3501, 0.6764, 0.5851], ["Ga", 0.338, 0.167, 0.5785], ["Ga", 0.4852, 0.4838, 0.5849], ["Ga", 0.661, 0.8323, 0.574], ["Ga", 0.4912, 0.012, 0.5857], ["Ga", 0.6747, 0.3396, 0.5834], ["Ga", 0.825, 0.6761, 0.5821], ["Ga", 0.818, 0.1513, 0.5851], ["N", 0.1738, 0.6636, 0.5684], ["N", 0.3198, 0.9916, 0.5678], ["N", 0.1733, 0.1785, 0.5684], ["N", 0.332, 0.5032, 0.569], ["N", 0.5009, 0.8485, 0.5678], ["N", 0.5062, 0.3319, 0.5679], ["N", 0.6515, 0.6575, 0.5679], ["N", 0.8375, 0.9974, 0.5681], ["N", 0.6637, 0.1687, 0.5695], ["N", 0.8356, 0.511, 0.5685], ["N", 0.9987, 0.8335, 0.5688], ["N", 0.9862, 0.3232, 0.5682], ["Ga", 0.1704, 0.6687, 0.5273], ["Ga", 0.3324, 0.9986, 0.5276], ["Ga", 0.1679, 0.1687, 0.5275], ["Ga", 0.3339, 0.501, 0.5287], ["Ga", 0.4977, 0.8354, 0.5274], ["Ga", 0.5014, 0.3339, 0.5276], ["Ga", 0.6642, 0.6635, 0.5272], ["Ga", 0.8355, 0.0017, 0.5272], ["Ga", 0.6659, 0.1663, 0.529], ["Ga", 0.831, 0.5008, 0.5272], ["Ga", 0.0004, 0.8334, 0.5281], ["Ga", 0.9982, 0.3294, 0.5272], ["N", 0.0, 0.5, 0.5145], ["N", 0.1667, 0.8333, 0.5145], ["N", 0.0, 0.0, 0.5145], ["N", 0.1667, 0.3333, 0.5145], ["N", 0.3333, 0.6667, 0.5145], ["N", 0.3333, 0.1667, 0.5145], ["N", 0.5, 0.5, 0.5145], ["N", 0.6667, 0.8333, 0.5145], ["N", 0.5, 0.0, 0.5145], ["N", 0.6667, 0.3333, 0.5145], ["N", 0.8333, 0.6667, 0.5145], ["N", 0.8333, 0.1667, 0.5145], ["Ga", 0.0, 0.5, 0.474], ["Ga", 0.1667, 0.8333, 0.474], ["Ga", 0.0, 0.0, 0.474], ["Ga", 0.1667, 0.3333, 0.474], ["Ga", 0.3333, 0.6667, 0.474], ["Ga", 0.3333, 0.1667, 0.474], ["Ga", 0.5, 0.5, 0.474], ["Ga", 0.6667, 0.8333, 0.474], ["Ga", 0.5, 0.0, 0.474], ["Ga", 0.6667, 0.3333, 0.474], ["Ga", 0.8333, 0.6667, 0.474], ["Ga", 0.8333, 0.1667, 0.474], ["N", 0.1667, 0.6667, 0.4607], ["N", 0.3333, 1.0, 0.4607], ["N", 0.1667, 0.1667, 0.4607], ["N", 0.3333, 0.5, 0.4607], ["N", 0.5, 0.8333, 0.4607], ["N", 0.5, 0.3333, 0.4607], ["N", 0.6667, 0.6667, 0.4607], ["N", 0.8333, 1.0, 0.4607], ["N", 0.6667, 0.1667, 0.4607], ["N", 0.8333, 0.5, 0.4607], ["N", 0.0, 0.8333, 0.4607], ["N", 1.0, 0.3333, 0.4607], ["Ga", 0.1667, 0.6667, 0.4201], ["Ga", 0.3333, 1.0, 0.4201], ["Ga", 0.1667, 0.1667, 0.4201], ["Ga", 0.3333, 0.5, 0.4201], ["Ga", 0.5, 0.8333, 0.4201], ["Ga", 0.5, 0.3333, 0.4201], ["Ga", 0.6667, 0.6667, 0.4201], ["Ga", 0.8333, 1.0, 0.4201], ["Ga", 0.6667, 0.1667, 0.4201], ["Ga", 0.8333, 0.5, 0.4201], ["Ga", 0.0, 0.8333, 0.4201], ["Ga", 1.0, 0.3333, 0.4201], ["N", 0.0, 0.5, 0.4069], ["N", 0.1667, 0.8333, 0.4069], ["N", 0.0, 0.0, 0.4069], ["N", 0.1667, 0.3333, 0.4069], ["N", 0.3333, 0.6667, 0.4069], ["N", 0.3333, 0.1667, 0.4069], ["N", 0.5, 0.5, 0.4069], ["N", 0.6667, 0.8333, 0.4069], ["N", 0.5, 0.0, 0.4069], ["N", 0.6667, 0.3333, 0.4069], ["N", 0.8333, 0.6667, 0.4069], ["N", 0.8333, 0.1667, 0.4069], ["Ga", 0.0, 0.5, 0.3663], ["Ga", 0.1667, 0.8333, 0.3663], ["Ga", 0.0, 0.0, 0.3663], ["Ga", 0.1667, 0.3333, 0.3663], ["Ga", 0.3333, 0.6667, 0.3663], ["Ga", 0.3333, 0.1667, 0.3663], ["Ga", 0.5, 0.5, 0.3663], ["Ga", 0.6667, 0.8333, 0.3663], ["Ga", 0.5, 0.0, 0.3663], ["Ga", 0.6667, 0.3333, 0.3663], ["Ga", 0.8333, 0.6667, 0.3663], ["Ga", 0.8333, 0.1667, 0.3663], ["N", 0.1667, 0.6667, 0.353], ["N", 0.3333, 1.0, 0.353], ["N", 0.1667, 0.1667, 0.353], ["N", 0.3333, 0.5, 0.353], ["N", 0.5, 0.8333, 0.353], ["N", 0.5, 0.3333, 0.353], ["N", 0.6667, 0.6667, 0.353], ["N", 0.8333, 1.0, 0.353], ["N", 0.6667, 0.1667, 0.353], ["N", 0.8333, 0.5, 0.353], ["N", 0.0, 0.8333, 0.353], ["N", 1.0, 0.3333, 0.353], ["H", 0.3333, 1.0, 0.3319], ["H", 0.1667, 0.1667, 0.3319], ["H", 0.3333, 0.5, 0.3319], ["H", 0.5, 0.8333, 0.3319], ["H", 0.6667, 0.6667, 0.3319], ["H", 0.6667, 0.1667, 0.3319], ["H", 0.8333, 0.5, 0.3319], ["H", 0.0, 0.8333, 0.3319], ["H", 1.0, 0.3333, 0.3319], ["Ga", 0.0102, 0.5015, 0.9986], ["Ga", 0.163, 0.8299, 0.0084], ["Ga", 0.002, 0.0068, 0.9946], ["Ga", 0.1787, 0.3341, 0.998], ["Ga", 0.3437, 0.679, 0.9955], ["Ga", 0.342, 0.1533, 0.9984], ["Ga", 0.5075, 0.5031, 0.9983], ["Ga", 0.6744, 0.8468, 0.0008], ["Ga", 0.4933, 0.0108, 0.0003], ["Ga", 0.6774, 0.318, 0.9986], ["Ga", 0.8325, 0.6575, 0.9984], ["Ga", 0.8304, 0.1817, 0.0011], ["N", 0.1728, 0.6671, 0.0132], ["N", 0.327, 0.9927, 0.0173], ["N", 0.1758, 0.1648, 0.0108], ["N", 0.3406, 0.5072, 0.0113], ["N", 0.5023, 0.8424, 0.0124], ["N", 0.5089, 0.3327, 0.0106], ["N", 0.673, 0.6725, 0.012], ["N", 0.8434, 0.0145, 0.0124], ["N", 0.6588, 0.1578, 0.0172], ["N", 0.8381, 0.495, 0.0125], ["N", 0.9954, 0.8332, 0.0115], ["N", 0.0112, 0.3367, 0.0125], ["Ga", 0.1679, 0.6643, 0.0543], ["Ga", 0.3347, 0.0011, 0.0564], ["Ga", 0.1678, 0.1661, 0.0523], ["Ga", 0.3344, 0.5013, 0.0525], ["Ga", 0.4996, 0.8346, 0.0531], ["Ga", 0.5016, 0.3334, 0.0525], ["Ga", 0.6671, 0.6671, 0.0531], ["Ga", 0.8353, 0.0026, 0.0531], ["Ga", 0.6656, 0.1656, 0.0558], ["Ga", 0.8337, 0.4987, 0.0532], ["Ga", 0.9968, 0.8339, 0.0538], ["Ga", 0.0021, 0.3337, 0.0533], ["N", 0.0, 0.5, 0.0671], ["N", 0.1667, 0.8333, 0.0671], ["N", 0.0, 0.0, 0.0671], ["N", 0.1667, 0.3333, 0.0671], ["N", 0.3333, 0.6667, 0.0671], ["N", 0.3333, 0.1667, 0.0671], ["N", 0.5, 0.5, 0.0671], ["N", 0.6667, 0.8333, 0.0671], ["N", 0.5, 0.0, 0.0671], ["N", 0.6667, 0.3333, 0.0671], ["N", 0.8333, 0.6667, 0.0671], ["N", 0.8333, 0.1667, 0.0671], ["Ga", 0.0, 0.5, 0.1077], ["Ga", 0.1667, 0.8333, 0.1077], ["Ga", 0.0, 0.0, 0.1077], ["Ga", 0.1667, 0.3333, 0.1077], ["Ga", 0.3333, 0.6667, 0.1077], ["Ga", 0.3333, 0.1667, 0.1077], ["Ga", 0.5, 0.5, 0.1077], ["Ga", 0.6667, 0.8333, 0.1077], ["Ga", 0.5, 0.0, 0.1077], ["Ga", 0.6667, 0.3333, 0.1077], ["Ga", 0.8333, 0.6667, 0.1077], ["Ga", 0.8333, 0.1667, 0.1077], ["N", 0.1667, 0.6667, 0.121], ["N", 0.3333, 1.0, 0.121], ["N", 0.1667, 0.1667, 0.121], ["N", 0.3333, 0.5, 0.121], ["N", 0.5, 0.8333, 0.121], ["N", 0.5, 0.3333, 0.121], ["N", 0.6667, 0.6667, 0.121], ["N", 0.8333, 1.0, 0.121], ["N", 0.6667, 0.1667, 0.121], ["N", 0.8333, 0.5, 0.121], ["N", 0.0, 0.8333, 0.121], ["N", 1.0, 0.3333, 0.121], ["Ga", 0.1667, 0.6667, 0.1615], ["Ga", 0.3333, 1.0, 0.1615], ["Ga", 0.1667, 0.1667, 0.1615], ["Ga", 0.3333, 0.5, 0.1615], ["Ga", 0.5, 0.8333, 0.1615], ["Ga", 0.5, 0.3333, 0.1615], ["Ga", 0.6667, 0.6667, 0.1615], ["Ga", 0.8333, 1.0, 0.1615], ["Ga", 0.6667, 0.1667, 0.1615], ["Ga", 0.8333, 0.5, 0.1615], ["Ga", 0.0, 0.8333, 0.1615], ["Ga", 1.0, 0.3333, 0.1615], ["N", 0.0, 0.5, 0.1748], ["N", 0.1667, 0.8333, 0.1748], ["N", 0.0, 0.0, 0.1748], ["N", 0.1667, 0.3333, 0.1748], ["N", 0.3333, 0.6667, 0.1748], ["N", 0.3333, 0.1667, 0.1748], ["N", 0.5, 0.5, 0.1748], ["N", 0.6667, 0.8333, 0.1748], ["N", 0.5, 0.0, 0.1748], ["N", 0.6667, 0.3333, 0.1748], ["N", 0.8333, 0.6667, 0.1748], ["N", 0.8333, 0.1667, 0.1748], ["Ga", 0.0, 0.5, 0.2154], ["Ga", 0.1667, 0.8333, 0.2154], ["Ga", 0.0, 0.0, 0.2154], ["Ga", 0.1667, 0.3333, 0.2154], ["Ga", 0.3333, 0.6667, 0.2154], ["Ga", 0.3333, 0.1667, 0.2154], ["Ga", 0.5, 0.5, 0.2154], ["Ga", 0.6667, 0.8333, 0.2154], ["Ga", 0.5, 0.0, 0.2154], ["Ga", 0.6667, 0.3333, 0.2154], ["Ga", 0.8333, 0.6667, 0.2154], ["Ga", 0.8333, 0.1667, 0.2154], ["N", 0.1667, 0.6667, 0.2286], ["N", 0.3333, 1.0, 0.2286], ["N", 0.1667, 0.1667, 0.2286], ["N", 0.3333, 0.5, 0.2286], ["N", 0.5, 0.8333, 0.2286], ["N", 0.5, 0.3333, 0.2286], ["N", 0.6667, 0.6667, 0.2286], ["N", 0.8333, 1.0, 0.2286], ["N", 0.6667, 0.1667, 0.2286], ["N", 0.8333, 0.5, 0.2286], ["N", 0.0, 0.8333, 0.2286], ["N", 1.0, 0.3333, 0.2286], ["H", 0.3333, 1.0, 0.2498], ["H", 0.1667, 0.1667, 0.2498], ["H", 0.3333, 0.5, 0.2498], ["H", 0.5, 0.8333, 0.2498], ["H", 0.6667, 0.6667, 0.2498], ["H", 0.6667, 0.1667, 0.2498], ["H", 0.8333, 0.5, 0.2498], ["H", 0.0, 0.8333, 0.2498], ["H", 1.0, 0.3333, 0.2498], ["Dy", 0.3476, 0.811, 0.7638], ["O", 0.0691, 0.0407, 0.6183], ["Dy", 0.5602, 0.7942, 0.8149], ["O", 0.7941, 0.7139, 0.6184], ["O", 0.2903, 0.1842, 0.909], ["Dy", 0.8494, 0.6795, 0.8238], ["Dy", 0.8455, 0.4394, 0.9399], ["O", 0.9989, 0.2767, 0.821], ["O", 0.7588, 0.2286, 0.8618], ["O", 0.849, 0.6282, 0.9604], ["O", 0.9689, 0.2769, 0.9184], ["O", 0.8456, 0.6922, 0.7794], ["Dy", 0.3961, 0.0133, 0.8198], ["O", 0.273, 0.1481, 0.7224], ["O", 0.9931, 0.5655, 0.7238], ["Dy", 0.7611, 0.0764, 0.9417], ["Dy", 0.9875, 0.5221, 0.6469], ["O", 0.8156, 0.873, 0.8218], ["O", 0.3599, 0.9618, 0.8653], ["O", 0.6553, 0.2307, 0.7247], ["O", 0.524, 0.5071, 0.9599], ["O", 0.1249, 0.373, 0.6189], ["Dy", 0.5621, 0.7017, 0.9368], ["Dy", 0.7873, 0.4315, 0.7032], ["N", 0.2583, 0.1223, 0.8287], ["Dy", 0.3433, 0.1879, 0.6476], ["O", 0.8546, 0.3301, 0.6694], ["Dy", 0.12, 0.7962, 0.7113], ["O", 0.6594, 0.5072, 0.8437], ["N", 0.1722, 0.5147, 0.7681], ["O", 0.1854, 0.5817, 0.6686], ["Dy", 0.4545, 0.2988, 0.9401], ["Dy", 0.4461, 0.3493, 0.8178], ["Dy", 0.6556, 0.5141, 0.6448], ["O", 0.3685, 0.5188, 0.7192], ["Dy", 0.8217, 0.8733, 0.8718], ["O", 0.9107, 0.5109, 0.8932], ["Dy", 0.8415, 0.885, 0.7629], ["N", 0.5711, 0.9649, 0.9172], ["N", 0.3948, 0.5356, 0.8193], ["Dy", 0.7075, 0.3918, 0.8745], ["N", 0.7786, 0.0883, 0.6225], ["Dy", 0.0387, 0.0933, 0.8249], ["N", 0.2109, 0.2652, 0.6688], ["N", 0.4195, 0.0975, 0.966], ["Dy", 0.0908, 0.6857, 0.8744], ["O", 0.8284, 0.3626, 0.7776], ["O", 0.0447, 0.5217, 0.9605], ["Dy", 0.2254, 0.0606, 0.7629], ["Dy", 0.4947, 0.7503, 0.7041], ["Dy", 0.9777, 0.5943, 0.7708], ["N", 0.994, 0.2449, 0.7237], ["Dy", 0.1828, 0.5514, 0.8177], ["O", 0.6863, 0.8787, 0.9635], ["Dy", 0.5698, 0.9935, 0.873], ["O", 0.9871, 0.8137, 0.8605], ["O", 0.5953, 0.0027, 0.825], ["N", 0.4336, 0.3382, 0.7693], ["O", 0.8981, 0.953, 0.667], ["N", 0.0065, 0.0952, 0.8739], ["Dy", 0.3678, 0.9065, 0.937], ["O", 0.7883, 0.0888, 0.772], ["Dy", 0.2055, 0.0336, 0.875], ["Dy", 0.7887, 0.7506, 0.7004], ["Dy", 0.3321, 0.8478, 0.6463], ["O", 0.5456, 0.9286, 0.6682], ["Dy", 0.2067, 0.5102, 0.9366], ["O", 0.0095, 0.612, 0.82], ["Dy", 0.5903, 0.2628, 0.766], ["O", 0.6347, 0.3537, 0.9158], ["O", 0.3905, 0.5366, 0.9108], ["N", 0.4424, 0.0612, 0.6215], ["Dy", 0.0712, 0.1021, 0.7046], ["O", 0.4175, 0.0386, 0.7722], ["N", 0.995, 0.0031, 0.955], ["O", 0.5399, 0.3112, 0.6712], ["O", 0.1186, 0.7523, 0.6196], ["O", 0.2028, 0.9289, 0.6692], ["N", 0.7029, 0.8747, 0.7223], ["Dy", 0.7633, 0.208, 0.8137], ["O", 0.579, 0.7973, 0.8628], ["Dy", 0.4382, 0.363, 0.7116], ["N", 0.7675, 0.2509, 0.9677], ["Dy", 0.1458, 0.4862, 0.7156], ["O", 0.576, 0.2398, 0.8133], ["Dy", 0.0069, 0.2711, 0.7701], ["O", 0.1554, 0.8196, 0.7586], ["N", 0.9821, 0.8866, 0.7255], ["Dy", 0.0998, 0.1752, 0.9265], ["Dy", 0.9515, 0.8081, 0.9343], ["O", 0.768, 0.7712, 0.9111], ["N", 0.4436, 0.4086, 0.6216], ["O", 0.3121, 0.7626, 0.7183], ["O", 0.2039, 0.3366, 0.9589], ["Dy", 0.3897, 0.524, 0.7685], ["Dy", 0.7563, 0.1002, 0.727], ["O", 0.6626, 0.5234, 0.716], ["Dy", 0.3963, 0.5796, 0.8681], ["N", 0.3589, 0.7115, 0.9562], ["Dy", 0.6511, 0.8521, 0.6414], ["O", 0.7333, 0.38, 0.6206], ["Dy", 0.9851, 0.3049, 0.8734], ["N", 0.8882, 0.6303, 0.6693], ["O", 0.5205, 0.7497, 0.7703], ["N", 0.4219, 0.7191, 0.6218], ["N", 0.1751, 0.5356, 0.8665], ["O", 0.3369, 0.7828, 0.81], ["Dy", 0.3146, 0.4929, 0.6456], ["O", 0.152, 0.8327, 0.9113], ["Dy", 0.9996, 0.8413, 0.6443], ["Dy", 0.0003, 0.1661, 0.6428], ["Dy", 0.6603, 0.1772, 0.6465], ["O", 0.0451, 0.0837, 0.7781], ["O", 0.5827, 0.6632, 0.6689]]}, "structure_after_r2scan": {"lattice_angstrom": [[9.567, 5.524, 0.0], [-9.567, 5.524, 0.0], [0.0, 0.0, 48.237]], "sites_fractional": [["Ga", 0.0002, 0.4972, 0.5741], ["Ga", 0.1575, 0.8195, 0.5824], ["Ga", 0.0112, 0.0069, 0.5812], ["Ga", 0.1624, 0.3396, 0.5825], ["Ga", 0.3483, 0.676, 0.5856], ["Ga", 0.3436, 0.16, 0.5825], ["Ga", 0.4842, 0.4817, 0.5861], ["Ga", 0.664, 0.8324, 0.5738], ["Ga", 0.4908, 0.0118, 0.5854], ["Ga", 0.6754, 0.3414, 0.584], ["Ga", 0.8263, 0.6746, 0.5827], ["Ga", 0.8167, 0.1508, 0.5855], ["N", 0.1726, 0.6624, 0.5685], ["N", 0.3198, 0.9875, 0.5674], ["N", 0.1779, 0.177, 0.5694], ["N", 0.3322, 0.5026, 0.5695], ["N", 0.5028, 0.8473, 0.5683], ["N", 0.5051, 0.3303, 0.569], ["N", 0.653, 0.6573, 0.5684], ["N", 0.8383, 0.9987, 0.5681], ["N", 0.6637, 0.1695, 0.5697], ["N", 0.8369, 0.5103, 0.5687], ["N", 0.9983, 0.8332, 0.5688], ["N", 0.9869, 0.322, 0.5683], ["Ga", 0.1701, 0.6685, 0.5276], ["Ga", 0.332, 0.9988, 0.5278], ["Ga", 0.1699, 0.1691, 0.5285], ["Ga", 0.3341, 0.501, 0.5291], ["Ga", 0.4978, 0.8356, 0.5277], ["Ga", 0.5007, 0.333, 0.5287], ["Ga", 0.6641, 0.6628, 0.5276], ["Ga", 0.836, 0.0022, 0.5274], ["Ga", 0.6658, 0.1668, 0.5292], ["Ga", 0.8313, 0.5008, 0.5275], ["Ga", 0.0002, 0.8334, 0.5282], ["Ga", 0.9982, 0.3294, 0.5275], ["N", 0.0, 0.5, 0.5145], ["N", 0.1667, 0.8333, 0.5145], ["N", 0.0, 0.0, 0.5145], ["N", 0.1667, 0.3333, 0.5145], ["N", 0.3333, 0.6667, 0.5145], ["N", 0.3333, 0.1667, 0.5145], ["N", 0.5, 0.5, 0.5145], ["N", 0.6667, 0.8333, 0.5145], ["N", 0.5, 0.0, 0.5145], ["N", 0.6667, 0.3333, 0.5145], ["N", 0.8333, 0.6667, 0.5145], ["N", 0.8333, 0.1667, 0.5145], ["Ga", 0.0, 0.5, 0.474], ["Ga", 0.1667, 0.8333, 0.474], ["Ga", 0.0, 0.0, 0.474], ["Ga", 0.1667, 0.3333, 0.474], ["Ga", 0.3333, 0.6667, 0.474], ["Ga", 0.3333, 0.1667, 0.474], ["Ga", 0.5, 0.5, 0.474], ["Ga", 0.6667, 0.8333, 0.474], ["Ga", 0.5, 0.0, 0.474], ["Ga", 0.6667, 0.3333, 0.474], ["Ga", 0.8333, 0.6667, 0.474], ["Ga", 0.8333, 0.1667, 0.474], ["N", 0.1667, 0.6667, 0.4607], ["N", 0.3333, 1.0, 0.4607], ["N", 0.1667, 0.1667, 0.4607], ["N", 0.3333, 0.5, 0.4607], ["N", 0.5, 0.8333, 0.4607], ["N", 0.5, 0.3333, 0.4607], ["N", 0.6667, 0.6667, 0.4607], ["N", 0.8333, 1.0, 0.4607], ["N", 0.6667, 0.1667, 0.4607], ["N", 0.8333, 0.5, 0.4607], ["N", 0.0, 0.8333, 0.4607], ["N", 1.0, 0.3333, 0.4607], ["Ga", 0.1667, 0.6667, 0.4201], ["Ga", 0.3333, 1.0, 0.4201], ["Ga", 0.1667, 0.1667, 0.4201], ["Ga", 0.3333, 0.5, 0.4201], ["Ga", 0.5, 0.8333, 0.4201], ["Ga", 0.5, 0.3333, 0.4201], ["Ga", 0.6667, 0.6667, 0.4201], ["Ga", 0.8333, 1.0, 0.4201], ["Ga", 0.6667, 0.1667, 0.4201], ["Ga", 0.8333, 0.5, 0.4201], ["Ga", 0.0, 0.8333, 0.4201], ["Ga", 1.0, 0.3333, 0.4201], ["N", 0.0, 0.5, 0.4069], ["N", 0.1667, 0.8333, 0.4069], ["N", 0.0, 0.0, 0.4069], ["N", 0.1667, 0.3333, 0.4069], ["N", 0.3333, 0.6667, 0.4069], ["N", 0.3333, 0.1667, 0.4069], ["N", 0.5, 0.5, 0.4069], ["N", 0.6667, 0.8333, 0.4069], ["N", 0.5, 0.0, 0.4069], ["N", 0.6667, 0.3333, 0.4069], ["N", 0.8333, 0.6667, 0.4069], ["N", 0.8333, 0.1667, 0.4069], ["Ga", 0.0, 0.5, 0.3663], ["Ga", 0.1667, 0.8333, 0.3663], ["Ga", 0.0, 0.0, 0.3663], ["Ga", 0.1667, 0.3333, 0.3663], ["Ga", 0.3333, 0.6667, 0.3663], ["Ga", 0.3333, 0.1667, 0.3663], ["Ga", 0.5, 0.5, 0.3663], ["Ga", 0.6667, 0.8333, 0.3663], ["Ga", 0.5, 0.0, 0.3663], ["Ga", 0.6667, 0.3333, 0.3663], ["Ga", 0.8333, 0.6667, 0.3663], ["Ga", 0.8333, 0.1667, 0.3663], ["N", 0.1667, 0.6667, 0.353], ["N", 0.3333, 1.0, 0.353], ["N", 0.1667, 0.1667, 0.353], ["N", 0.3333, 0.5, 0.353], ["N", 0.5, 0.8333, 0.353], ["N", 0.5, 0.3333, 0.353], ["N", 0.6667, 0.6667, 0.353], ["N", 0.8333, 1.0, 0.353], ["N", 0.6667, 0.1667, 0.353], ["N", 0.8333, 0.5, 0.353], ["N", 0.0, 0.8333, 0.353], ["N", 1.0, 0.3333, 0.353], ["H", 0.3333, 1.0, 0.3319], ["H", 0.1667, 0.1667, 0.3319], ["H", 0.3333, 0.5, 0.3319], ["H", 0.5, 0.8333, 0.3319], ["H", 0.6667, 0.6667, 0.3319], ["H", 0.6667, 0.1667, 0.3319], ["H", 0.8333, 0.5, 0.3319], ["H", 0.0, 0.8333, 0.3319], ["H", 1.0, 0.3333, 0.3319], ["Ga", 0.0086, 0.5013, 0.9989], ["Ga", 0.1624, 0.8298, 0.0081], ["Ga", 0.0001, 0.0051, 0.9944], ["Ga", 0.1754, 0.3338, 0.9981], ["Ga", 0.3417, 0.6777, 0.9954], ["Ga", 0.34, 0.1518, 0.9987], ["Ga", 0.505, 0.5, 0.9989], ["Ga", 0.6718, 0.8449, 0.0007], ["Ga", 0.4916, 0.0104, 0.9999], ["Ga", 0.6769, 0.3177, 0.9987], ["Ga", 0.8313, 0.656, 0.998], ["Ga", 0.8282, 0.1798, 0.001], ["N", 0.1715, 0.6668, 0.0133], ["N", 0.326, 0.9918, 0.0175], ["N", 0.174, 0.1644, 0.0107], ["N", 0.3387, 0.5054, 0.0115], ["N", 0.5007, 0.8416, 0.0123], ["N", 0.5075, 0.3304, 0.011], ["N", 0.6716, 0.671, 0.0119], ["N", 0.8413, 0.0128, 0.0123], ["N", 0.6574, 0.157, 0.0173], ["N", 0.8369, 0.4945, 0.0126], ["N", 0.9942, 0.8319, 0.0114], ["N", 0.0084, 0.3355, 0.0126], ["Ga", 0.168, 0.6645, 0.0541], ["Ga", 0.3346, 0.0009, 0.0563], ["Ga", 0.1676, 0.1661, 0.0521], ["Ga", 0.334, 0.5012, 0.0524], ["Ga", 0.4993, 0.8347, 0.0528], ["Ga", 0.5016, 0.333, 0.0525], ["Ga", 0.6671, 0.6671, 0.0529], ["Ga", 0.835, 0.0026, 0.0529], ["Ga", 0.6653, 0.1655, 0.0557], ["Ga", 0.8334, 0.4987, 0.0531], ["Ga", 0.9966, 0.8337, 0.0535], ["Ga", 0.0017, 0.3335, 0.0532], ["N", 0.0, 0.5, 0.0671], ["N", 0.1667, 0.8333, 0.0671], ["N", 0.0, 0.0, 0.0671], ["N", 0.1667, 0.3333, 0.0671], ["N", 0.3333, 0.6667, 0.0671], ["N", 0.3333, 0.1667, 0.0671], ["N", 0.5, 0.5, 0.0671], ["N", 0.6667, 0.8333, 0.0671], ["N", 0.5, 0.0, 0.0671], ["N", 0.6667, 0.3333, 0.0671], ["N", 0.8333, 0.6667, 0.0671], ["N", 0.8333, 0.1667, 0.0671], ["Ga", 0.0, 0.5, 0.1077], ["Ga", 0.1667, 0.8333, 0.1077], ["Ga", 0.0, 0.0, 0.1077], ["Ga", 0.1667, 0.3333, 0.1077], ["Ga", 0.3333, 0.6667, 0.1077], ["Ga", 0.3333, 0.1667, 0.1077], ["Ga", 0.5, 0.5, 0.1077], ["Ga", 0.6667, 0.8333, 0.1077], ["Ga", 0.5, 0.0, 0.1077], ["Ga", 0.6667, 0.3333, 0.1077], ["Ga", 0.8333, 0.6667, 0.1077], ["Ga", 0.8333, 0.1667, 0.1077], ["N", 0.1667, 0.6667, 0.121], ["N", 0.3333, 1.0, 0.121], ["N", 0.1667, 0.1667, 0.121], ["N", 0.3333, 0.5, 0.121], ["N", 0.5, 0.8333, 0.121], ["N", 0.5, 0.3333, 0.121], ["N", 0.6667, 0.6667, 0.121], ["N", 0.8333, 1.0, 0.121], ["N", 0.6667, 0.1667, 0.121], ["N", 0.8333, 0.5, 0.121], ["N", 0.0, 0.8333, 0.121], ["N", 1.0, 0.3333, 0.121], ["Ga", 0.1667, 0.6667, 0.1615], ["Ga", 0.3333, 1.0, 0.1615], ["Ga", 0.1667, 0.1667, 0.1615], ["Ga", 0.3333, 0.5, 0.1615], ["Ga", 0.5, 0.8333, 0.1615], ["Ga", 0.5, 0.3333, 0.1615], ["Ga", 0.6667, 0.6667, 0.1615], ["Ga", 0.8333, 1.0, 0.1615], ["Ga", 0.6667, 0.1667, 0.1615], ["Ga", 0.8333, 0.5, 0.1615], ["Ga", 0.0, 0.8333, 0.1615], ["Ga", 1.0, 0.3333, 0.1615], ["N", 0.0, 0.5, 0.1748], ["N", 0.1667, 0.8333, 0.1748], ["N", 0.0, 0.0, 0.1748], ["N", 0.1667, 0.3333, 0.1748], ["N", 0.3333, 0.6667, 0.1748], ["N", 0.3333, 0.1667, 0.1748], ["N", 0.5, 0.5, 0.1748], ["N", 0.6667, 0.8333, 0.1748], ["N", 0.5, 0.0, 0.1748], ["N", 0.6667, 0.3333, 0.1748], ["N", 0.8333, 0.6667, 0.1748], ["N", 0.8333, 0.1667, 0.1748], ["Ga", 0.0, 0.5, 0.2154], ["Ga", 0.1667, 0.8333, 0.2154], ["Ga", 0.0, 0.0, 0.2154], ["Ga", 0.1667, 0.3333, 0.2154], ["Ga", 0.3333, 0.6667, 0.2154], ["Ga", 0.3333, 0.1667, 0.2154], ["Ga", 0.5, 0.5, 0.2154], ["Ga", 0.6667, 0.8333, 0.2154], ["Ga", 0.5, 0.0, 0.2154], ["Ga", 0.6667, 0.3333, 0.2154], ["Ga", 0.8333, 0.6667, 0.2154], ["Ga", 0.8333, 0.1667, 0.2154], ["N", 0.1667, 0.6667, 0.2286], ["N", 0.3333, 1.0, 0.2286], ["N", 0.1667, 0.1667, 0.2286], ["N", 0.3333, 0.5, 0.2286], ["N", 0.5, 0.8333, 0.2286], ["N", 0.5, 0.3333, 0.2286], ["N", 0.6667, 0.6667, 0.2286], ["N", 0.8333, 1.0, 0.2286], ["N", 0.6667, 0.1667, 0.2286], ["N", 0.8333, 0.5, 0.2286], ["N", 0.0, 0.8333, 0.2286], ["N", 1.0, 0.3333, 0.2286], ["H", 0.3333, 1.0, 0.2498], ["H", 0.1667, 0.1667, 0.2498], ["H", 0.3333, 0.5, 0.2498], ["H", 0.5, 0.8333, 0.2498], ["H", 0.6667, 0.6667, 0.2498], ["H", 0.6667, 0.1667, 0.2498], ["H", 0.8333, 0.5, 0.2498], ["H", 0.0, 0.8333, 0.2498], ["H", 1.0, 0.3333, 0.2498], ["Dy", 0.3418, 0.8103, 0.7649], ["O", 0.0568, 0.0369, 0.6185], ["Dy", 0.5542, 0.7958, 0.8165], ["O", 0.7986, 0.7079, 0.6192], ["O", 0.2802, 0.1759, 0.9112], ["Dy", 0.8436, 0.6836, 0.8256], ["Dy", 0.8462, 0.4287, 0.9386], ["O", 0.9938, 0.2752, 0.823], ["O", 0.7507, 0.2245, 0.8627], ["O", 0.8481, 0.6262, 0.9601], ["O", 0.9596, 0.2854, 0.9197], ["O", 0.8512, 0.7031, 0.7817], ["Dy", 0.387, 0.0147, 0.8207], ["O", 0.2716, 0.1578, 0.7246], ["O", 0.9838, 0.5589, 0.7259], ["Dy", 0.7538, 0.0713, 0.9413], ["Dy", 0.9803, 0.5245, 0.6479], ["O", 0.8058, 0.8745, 0.8239], ["O", 0.3519, 0.9589, 0.8663], ["O", 0.6537, 0.2361, 0.7265], ["O", 0.5205, 0.4998, 0.9608], ["O", 0.1218, 0.37, 0.619], ["Dy", 0.557, 0.6889, 0.9375], ["Dy", 0.7814, 0.4354, 0.7042], ["N", 0.2568, 0.1305, 0.8324], ["Dy", 0.3515, 0.2076, 0.649], ["O", 0.8456, 0.3334, 0.6705], ["Dy", 0.1087, 0.7833, 0.7111], ["O", 0.6515, 0.5095, 0.8447], ["N", 0.1671, 0.5182, 0.7701], ["O", 0.1738, 0.5773, 0.6701], ["Dy", 0.4512, 0.2923, 0.94], ["Dy", 0.4456, 0.3558, 0.8183], ["Dy", 0.6551, 0.5266, 0.6475], ["O", 0.3681, 0.5247, 0.721], ["Dy", 0.8124, 0.876, 0.8728], ["O", 0.9039, 0.505, 0.8918], ["Dy", 0.8342, 0.8891, 0.7649], ["N", 0.5637, 0.9749, 0.918], ["N", 0.3891, 0.5371, 0.8202], ["Dy", 0.6995, 0.388, 0.8741], ["N", 0.7723, 0.0902, 0.623], ["Dy", 0.0362, 0.0951, 0.8272], ["N", 0.2066, 0.27, 0.6689], ["N", 0.4145, 0.0926, 0.9666], ["Dy", 0.0835, 0.6826, 0.8733], ["O", 0.8233, 0.3621, 0.7802], ["O", 0.0407, 0.5193, 0.9611], ["Dy", 0.1948, 0.0331, 0.7611], ["Dy", 0.4919, 0.7536, 0.7044], ["Dy", 0.9711, 0.5918, 0.7723], ["N", 0.9951, 0.2475, 0.726], ["Dy", 0.1811, 0.5539, 0.819], ["O", 0.6794, 0.874, 0.9634], ["Dy", 0.5613, 0.9933, 0.8734], ["O", 0.9807, 0.8216, 0.862], ["O", 0.5854, 0.0018, 0.8258], ["N", 0.4518, 0.3613, 0.7696], ["O", 0.9122, 0.963, 0.6696], ["N", 0.9946, 0.0968, 0.8772], ["Dy", 0.3591, 0.9032, 0.9368], ["O", 0.7851, 0.0911, 0.7732], ["Dy", 0.1981, 0.0278, 0.8767], ["Dy", 0.795, 0.7698, 0.7015], ["Dy", 0.3238, 0.8549, 0.6462], ["O", 0.5351, 0.9323, 0.6677], ["Dy", 0.2009, 0.5096, 0.9354], ["O", 0.0052, 0.616, 0.8243], ["Dy", 0.5795, 0.255, 0.7678], ["O", 0.631, 0.3508, 0.9158], ["O", 0.3861, 0.5265, 0.9117], ["N", 0.4335, 0.0743, 0.6199], ["Dy", 0.0751, 0.1124, 0.7051], ["O", 0.4005, 0.0345, 0.7734], ["N", 0.9926, 0.0003, 0.955], ["O", 0.5454, 0.3201, 0.6725], ["O", 0.1189, 0.7584, 0.6198], ["O", 0.1959, 0.9211, 0.6709], ["N", 0.6977, 0.8804, 0.7235], ["Dy", 0.7575, 0.2047, 0.8148], ["O", 0.5677, 0.7959, 0.8645], ["Dy", 0.4429, 0.3735, 0.7162], ["N", 0.7624, 0.2453, 0.968], ["Dy", 0.1437, 0.4892, 0.7174], ["O", 0.5684, 0.2377, 0.8149], ["Dy", 0.005, 0.2726, 0.7723], ["O", 0.1459, 0.8078, 0.7586], ["N", 0.9882, 0.8978, 0.7287], ["Dy", 0.092, 0.1752, 0.9267], ["Dy", 0.9447, 0.8036, 0.9335], ["O", 0.7578, 0.7668, 0.9117], ["N", 0.4459, 0.418, 0.6235], ["O", 0.304, 0.7566, 0.7195], ["O", 0.1939, 0.3375, 0.9592], ["Dy", 0.3881, 0.5316, 0.7699], ["Dy", 0.7582, 0.1083, 0.7285], ["O", 0.6662, 0.5397, 0.7148], ["Dy", 0.3939, 0.5763, 0.869], ["N", 0.3547, 0.7083, 0.9562], ["Dy", 0.632, 0.8534, 0.6407], ["O", 0.7325, 0.3837, 0.6214], ["Dy", 0.9772, 0.3079, 0.8744], ["N", 0.8958, 0.6395, 0.6717], ["O", 0.5189, 0.7545, 0.7722], ["N", 0.4095, 0.7212, 0.6227], ["N", 0.1749, 0.5367, 0.8689], ["O", 0.3288, 0.7821, 0.8112], ["Dy", 0.3011, 0.4908, 0.6465], ["O", 0.1441, 0.8278, 0.9114], ["Dy", 0.0002, 0.8449, 0.6452], ["Dy", 0.9961, 0.1621, 0.6431], ["Dy", 0.659, 0.1863, 0.6468], ["O", 0.0379, 0.0805, 0.7808], ["O", 0.5897, 0.6791, 0.6693]]}, "definitions": "The barrier for holes is the channel's valence edge less the insulator's, and that for electrons is the insulator's conduction edge less the channel's. By our own rule, the glass's valence edge passes over one filled level for every 20 anions, which in oxides usually puts it 0.2 to 0.7 eV under the highest, and with nitrogen can put it further. Its conduction edge passes over up to as many empty levels that are spread over fewer than ten atoms.", "run_times": ["r²SCAN and HSE06 on the channel's crystal in our DFT code (4 atoms): 11 s on 16 vCPUs (Intel Xeon).", "melt, quench and vibrations of the glass with PET-MAD, 6 runs (99 atoms): 1,450 to 2,124 s each on 4 vCPUs (AMD EPYC).", "r²SCAN relaxation of the glass in our DFT code, 6 runs (99 atoms): 302 to 860 s each on 16 vCPUs (Intel Xeon).", "levels of the glass in our DFT code, once with HSE06 and twice with dielectric-dependent PBE0, 6 runs (99 atoms): 347 to 723 s each on 16 vCPUs (Intel Xeon).", "melt and quench of the insulator on the channel with PET-MAD, 10 runs (282 atoms): 694 to 2,727 s each on 16 vCPUs (AMD EPYC, Intel Xeon).", "r²SCAN relaxation of the stack in our DFT code, 10 runs (372 atoms): 492 to 1,086 s each on 16 vCPUs (Intel Xeon)."]}